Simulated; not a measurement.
{"formula": "Ba2Au17", "space_group": "R-3m", "property": "Mössbauer parameters", "of": {"nucleus": "197Au"}, "method": {"name": "r²SCAN", "program": "dft", "known_error": "Those of linear gold(I) were 11 to 38% too small, and those of square-planar gold(III) up to 1.9 mm/s off, most of all where the measured one is near zero."}, "notes": ["Spin–orbit coupling is left out, which can move the gradients at and beside Au. In our tests it moved some heavy elements' by next to nothing, and Bi's in Bi₂Se₃ by over half."], "structure": {"cell": {"a": 9.767, "c": 14.08}, "sites": [["Ba", "6c", 0, 0, 0.3401], ["Au", "6c", 0, 0, 0.1], ["Au", "9d", 0.5, 0, 0.5], ["Au", "18f", 0.3032, 0, 0], ["Au", "18h", 0.166, 0.834, 0.4886]], "relaxed_in": "r²SCAN", "starting_structure": "a calculated one from the Alexandria database"}, "values": {"sites": {"Au1": {"isomer_shift_mm_per_s": null, "quadrupole_splitting_mm_per_s": 0.85, "Vzz_1e21_V_per_m2": 8.04, "asymmetry": 0, "Vzz_axis": "along c (towards a neighbouring Au)"}, "Au2": {"isomer_shift_mm_per_s": null, "quadrupole_splitting_mm_per_s": 1.66, "Vzz_1e21_V_per_m2": 15.1, "asymmetry": 0.48, "Vzz_axis": "at 71° to its shortest bond (to Au)"}, "Au3": {"isomer_shift_mm_per_s": null, "quadrupole_splitting_mm_per_s": -2.14, "Vzz_1e21_V_per_m2": -20.2, "asymmetry": 0.13, "Vzz_axis": "at 24° to its shortest bond (to Au)"}, "Au4": {"isomer_shift_mm_per_s": null, "quadrupole_splitting_mm_per_s": -2.36, "Vzz_1e21_V_per_m2": -20.7, "asymmetry": 0.67, "Vzz_axis": "at right angles to c"}}}, "ground_state": {"method": "r²SCAN", "program": "dft", "energy_above_hull_meV_per_atom": 0, "magnetic_order": "none"}, "notes_on_the_results": {"notes": ["The parameters are for atoms at rest. Velocities are for the γ ray of 77.3 keV. The splitting has the sign of eQVzz, for the ground level's tabulated quadrupole moment Q of +547 mb (Stone, IAEA, INDC(NDS)-0833, 2021). A site's number counts its element's sites in the structure's order.", "At Au1 the isomer shift comes out as +0.68 mm/s.", "At Au2 the isomer shift comes out as +0.29 mm/s.", "At Au3 the isomer shift comes out as +1.14 mm/s.", "At Au4 the isomer shift comes out as +0.72 mm/s.", "By Löwdin's projections in the DFT code, Au2's d orbitals hold 9.72 electrons, and dxy + dx²−y² − (dxz + dyz)/2 − dz² is −0.02, with z along the axis of Vzz; Au3's d orbitals hold 9.77 electrons, and dxy + dx²−y² − (dxz + dyz)/2 − dz² is +0.03, with z along the axis of Vzz; Au4's d orbitals hold 9.74 electrons, and dxy + dx²−y² − (dxz + dyz)/2 − dz² is +0.03, with z along the axis of Vzz. These counts move charge from anions to cations, so they compare only between sites with like neighbours, and to about 0.03 electron. A positive imbalance makes Vzz more positive, but uneven p orbitals, which aren't counted, often outweigh it.", "The isomer shift is against a source in Pt, from the density at the nucleus by a straight line that is fitted to the measured shifts of 12 sites. It misses those by nearly a fifth of their range, so the shift isn't given as a value."]}, "run_times": {"this_property": ["r²SCAN single point with electric field gradients (19 atoms, 9×9×9 k-mesh): 42 s on 16 vCPUs (Intel Xeon).", "r²SCAN single point with electric field gradients on a coarser k-mesh as a check (19 atoms, 256 k-points): 68 s on 4 vCPUs (Intel Xeon).", "r²SCAN single point (19 atoms, 256 k-points): 34 s on 16 vCPUs (Intel Xeon).", "Together these used 25 vCPU-minutes."]}}